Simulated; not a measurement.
{"formula": "Cd", "space_group": "P6_3/mmc", "property": "the elastic constants, and the bulk, shear and Young's moduli", "method": {"name": "small strains, starting from the crystal as relaxed in AM05", "program": "VASP 6.6.1", "run_in": "AM05", "as_run": ["VASP strained the relaxed crystal, in AM05."], "by_quantity": ["bulk modulus: AM05, Hill's mean"], "in_general": "The cell is strained slightly along each independent direction, its atoms are relaxed, and the elastic constants are read from the stresses, in the ground state's own method and magnetic order. The moduli are Hill's means for a dense polycrystal at 0 K. They say how a perfect crystal gives at first, and nothing of when it yields or breaks. Our DFT code, VASP or ABINIT gives the forces and stresses, and our own scripts fit the constants to them. Outside our DFT code they also relax the atoms, and they correct VASP's stress for its cutoff."}, "notes": ["VASP strained the relaxed crystal, in AM05."], "values": {"bulk_modulus_in_GPa": 54, "shear_modulus_in_GPa": 26, "Young's_modulus_in_GPa": 67}, "structure": {"cell": {"a": 2.946, "c": 5.62}, "sites": [["Cd", "2c", "1/3", "2/3", 0.25]], "relaxed_in": "AM05", "starting_structure": "a measured one from the Crystallography Open Database"}, "notes_on_the_results": {"notes": ["Elastic constants in GPa (atoms relaxed under strains of about 2%, x along a and y in the plane of a and b): C₁₁ = 129, C₁₂ = 46.8, C₁₃ = 35.9, C₃₃ = 50.1, C₄₄ = 19.0.", "A polycrystal, by Hill's mean: bulk modulus 53.8 GPa, shear modulus 26.0 GPa, Young's modulus 67.3 GPa, Poisson's ratio 0.29."]}, "run_times": {"this_calculation": ["The learned potential PET-OMat, finite-difference Hessian to precondition DFT's relaxation, 4 runs (2 atoms): 1 to 8 s each on 4 vCPUs (Intel Xeon), summing to 17 s.", "VASP, AM05 relaxation in a fixed cell for the elastic constants, 4 runs (2 atoms, 11,760 k-points): from 32 s (1 step) to 9.3 min (3 steps) on 16 vCPUs (AMD EPYC), summing to 17 min.", "Together these used 4.4 vCPU-hours."]}}